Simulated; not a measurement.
{"formula": "BaAgAsS4", "space_group": "I-4", "property": "band gap under pressure", "method": {"name": "r²SCAN+rVV10, from cells of slightly less and more volume with the shape and atoms relaxed, at 0 K", "program": "dft", "known_error": "In our tests of r²SCAN on nine mostly stiff crystals without moments, the gap's dE/d ln V was on average 1.0 eV from the measured one and its dE/dP 7 meV per GPa, though a soft crystal's error per GPa can be many times that."}, "notes": ["The remaining notes are on the crystal's structure and ground state.", "r²SCAN+rVV10 puts Cu's and Ag's filled d levels too high, so such a compound's gap is typically 0.6 to 1.1 eV too narrow, and can close."], "caution": "Some of these results are doubtful; see the notes after them.", "structure": {"cell": {"a": 7.256, "c": 7.755}, "sites": [["Ag", "2a", 0, 0, 0], ["Ba", "2b", 0, 0, 0.5], ["As", "2c", 0, 0.5, 0.25], ["S", "8g", 0.1526, 0.2802, 0.121]], "relaxed_in": "r²SCAN+rVV10", "starting_structure": "a calculated one from the Alexandria database"}, "values": {"gap_slope_with_pressure_meV_per_GPa": -119, "gap_slope_with_log_volume_eV": 2.67, "least_direct_gap_slope_with_log_volume_eV": null, "hydrostatic_bulk_modulus_GPa": 22.5}, "ground_state": {"method": "r²SCAN+rVV10", "program": "dft", "energy_above_hull_meV_per_atom": 133, "band_gap_eV": 1.85, "magnetic_order": "none"}, "notes_on_the_results": {"notes": ["With 2% less and more volume (steps of 0.02 in ln V), and the shape and atoms relaxed, the pressure changes by +0.47 and −0.43 GPa, which is a bulk modulus of 22.5 GPa. Each 1% of volume changes a by −0.09% and c by 1.18%.", "The r²SCAN+rVV10 gap changes by −53 meV when squeezed and by +54 meV when stretched, so dE/d ln V is 2.67 eV and dE/dP is −118.9 meV per GPa.", "The least direct gap changes by −14 meV when squeezed and by +25 meV when stretched. Those make no single slope. The squeezed side alone gives a dE/d ln V of 0.72 eV and the stretched side 1.24, and neither counts as a result.", "A small strain leads to a lower energy, so the structure may be unstable, and these results are for it with its symmetry kept."]}, "run_times": {"this_property": ["r²SCAN+rVV10 relaxation in a fixed cell, 7 runs (7 atoms, 192 k-points): from 6 s (1 step) to 13 s (4 steps) on 16 vCPUs (AMD EPYC), summing to 63 s.", "r²SCAN+rVV10 single point with band energies, 3 runs (7 atoms, 4×4×4 k-mesh): from 12 s to 13 s (both of those: bands at 29 k-points) on 4 vCPUs (Intel Xeon), summing to 37 s.", "Together these used 19 vCPU-minutes."]}}